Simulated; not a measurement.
{"formula": "SrCaPdAg", "space_group": "F-43m", "property": "Bader charges", "method": {"name": "r²SCAN, with Bader's analysis of the density", "program": "our DFT code", "known_error": "In our tests on over 100 crystals, our DFT code's and VASP's mean charges of an element differed by 0.01 e in the median, and by about 0.3 e at most, in perchlorates, where our DFT code's match a calculation with all the electrons."}, "notes": ["A Bader charge is not an oxidation state: in a salt it's usually smaller, and in an alloy it also counts how the atoms share the space.", "Our own script averages the atoms' charges, and gives any maximum of the density on a bond between two like atoms of a non-metal or metalloid to those atoms.", "Electrons between the atoms, as in an electride, count as an atom's unless the density has a maximum there."], "structure": {"cell": {"a": 7.405}, "sites": [["Sr", "4a", 0, 0, 0], ["Ca", "4b", 0.5, 0.5, 0.5], ["Pd", "4c", 0.25, 0.25, 0.25], ["Ag", "4d", 0.75, 0.75, 0.75]], "relaxed_in": "r²SCAN", "starting_structure": "a calculated one from the Alexandria database"}, "values": {"mean_charges_e": {"Sr": 1.29, "Ca": 1.34, "Pd": -1.52, "Ag": -1.11}, "mean_basin_volumes_Å3": {"Sr": 19.2, "Ca": 15.2, "Pd": 34.7, "Ag": 32.4}}, "ground_state": {"method": "r²SCAN", "program": "our DFT code", "energy_above_hull_meV_per_atom": 76, "magnetic_order": "none"}, "run_times": {"this_property": ["Our DFT code, r²SCAN single point with Bader charges (4 atoms, 13×13×13 k-mesh): 25 s on 4 vCPUs (Intel Xeon)."]}}